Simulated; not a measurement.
{"title": "The binding of F–S pairs in Ru", "host": {"structure": "hexagonal close-packed", "space_group": "P6_3/mmc (194)", "sites_in_the_supercell": 96, "its_shortest_side_Å": 10.8}, "method": "Plane-wave PAW DFT in VASP 6.6.1, at 0 K and with no zero-point energy, in one periodic supercell of the ideal crystal. The learned potential PET-MAD proposed starts, and r²SCAN relaxed them. PBEsol and RPBE are single points on those structures, scaled to each one's own volume, and might themselves prefer others. All three share r²SCAN's corrections for a denser k-mesh and for elastic images. Relaxations were at a fixed lattice, at 420 eV on a 3×3×2 shifted mesh. The pairs' began shaken, and any symmetry that they nearly ended with was then made exact. The guests' values are from final single points at 500 eV, on a 4×4×4 shifted mesh, with Gaussian smearing of 0.2 eV extrapolated to none. The denser mesh is 6×6×6 shifted, with r²SCAN's density held, so VASP warns of its stress and forces, which aren't used. The ratios of the host's axes are r²SCAN's in our DFT code, another code. The potential relaxed 41 placings of the pair, and r²SCAN 6 of those: the nearest few, and the potential's lowest. So a lower form, or a bound one further apart, can have been missed. Sites are compared without the correction for images, with a replaced atom going to the bulk. No run with a guest had spin.", "definitions": "A binding energy is the total energy of the two lone guests' cells, less that of the pair's cell and the perfect one, so it's positive where they attract. It's corrected for each cell's elastic energy with its periodic images, by point dipoles in an anisotropic continuum, from r²SCAN's stresses and stiffness in all three methods. Each guest is on the site that r²SCAN found lowest for it alone, of those listed as tried, and may shift in a pair. Only the lowest place of each sort is given, and another, such as a second kind of void, can lie within 0.03 eV. The host lacks only the atoms that the guests replace. No further vacancy, antisite or third guest takes part, and nothing precipitates, though any of those may lie far lower. Spins are collinear, with no spin–orbit coupling. A relaxation volume is that by which the free crystal would swell, and a moment is that in the atom's own sphere. A guest's neighbours are the host's atoms up to 0.35 Å beyond its nearest. A lone guest's offset of under 0.1 Å from its site may only be left from a shaken start.", "lab_check": "Pairs of two substitutional guests narrowly missed one of our marks against measurements. For five first-neighbour pairs of In in Cu and Ag, measured by perturbed angular correlation (tabulated by Baumvol et al., Phys. Rev. B 22, 5115), r²SCAN's mean error is 0.032 eV, or 29% of their mean binding, where the mark was 30%. But its mean error in their differences is 78% of the mean difference, where the mark was 70%. The sign is right in those five, and in five of six others of In in Ag (measured by Sternik and Królas). The sixth, In–Mn, attracts in the lab, while r²SCAN finds next to no binding. No other host, and no non-metal guest, was checked.", "known_errors": "The cell's size is probably the largest error. Going from 108 to 256 atoms moved r²SCAN's binding energy of the closest pair by 0.004 eV (2%) for Al–Al in Cu and 0.005 (10%) for Cu–Cu in Al, but by 0.08 (48%) for Ti–O in Al, whose greatest fell by 0.06 (60%). So one of under about 0.1 eV may be the cell's, even where the methods agree. Relaxing at the coarser settings can leave 0.02 eV, which is 20% of a weak binding of 0.1 eV. In five cases, denser meshes moved r²SCAN's by up to 0.024 eV (at most 14% of a case's largest), and the other two methods', with the shared correction, by up to 0.04 (at most 42%). In two, a higher cutoff with harder datasets moved them by up to 0.008 eV (5%). Those tests moved a lone guest's relaxation volume by up to 1.3 Å³ (20%). A harder search with the same potential, from another seed, found no lower pair in 6 of 6 cases. All these tests were in Al or Cu, but for one of the self-consistent mesh in Mo. Halving the smearing moves a binding energy by 0.005 eV on average (5% of a weak one), and by up to 0.025. No second code has repeated these values.", "host's_volume_per_atom_Å³": {"r²SCAN": 13.56, "PBEsol": 13.33, "RPBE": 13.97}, "lone_guests_in_r²SCAN": {"F": {"site": "off-centre in a vacancy of Ru", "other_sites_tried_eV_above_it": {"between the sites": 1.45}, "neighbours_Å": "3 Ru at 2.15", "off_its_site_Å": 0.73, "Bader_charge": -0.68, "relaxation_volume_Å³": 0.2, "principal_elastic_dipoles_eV": [-1.3, 1.2, 1.2]}, "S": {"site": "in place of Ru", "other_sites_tried_eV_above_it": {"between the sites": 2.09}, "neighbours_Å": "2 Ru at 2.36, 4 Ru at 2.54", "off_its_site_Å": 0.48, "Bader_charge": -0.54, "relaxation_volume_Å³": 1.4, "principal_elastic_dipoles_eV": [1.6, 1.9, 5.2]}}, "pairs": [{"distance_Å": 2.53, "binding_energy_eV": {"r²SCAN": 1.304, "PBEsol": 1.209, "RPBE": 1.212}, "of_which_the_corrections_eV": {"for_images": 0.003, "to_the_densest_mesh": -0.015}, "r²SCAN": {"their_sites'_distance_Å": 2.71, "shared_neighbours": 0, "change_in_relaxation_volume_Å³": -0.1, "host's_largest_move_Å": 0.13, "F": {"neighbours_Å": "1 Ru at 2.16, 2 Ru at 2.27", "off_its_site_Å": 0.89, "Bader_charge": -0.71}, "S": {"neighbours_Å": "1 Ru at 2.28, 1 Ru at 2.31, 2 Ru at 2.48, 2 Ru at 2.56", "off_its_site_Å": 0.62, "Bader_charge": -0.5}}}, {"distance_Å": 2.58, "binding_energy_eV": {"r²SCAN": 1.414, "PBEsol": 1.353, "RPBE": 1.332}, "of_which_the_corrections_eV": {"for_images": 0.0, "to_the_densest_mesh": -0.006}, "r²SCAN": {"their_sites'_distance_Å": 2.65, "shared_neighbours": 0, "change_in_relaxation_volume_Å³": -0.1, "host's_largest_move_Å": 0.07, "F": {"neighbours_Å": "2 Ru at 2.09", "off_its_site_Å": 0.83, "Bader_charge": -0.68}, "S": {"neighbours_Å": "2 Ru at 2.32, 2 Ru at 2.39", "off_its_site_Å": 0.58, "Bader_charge": -0.51}}}, {"distance_Å": 2.59, "binding_energy_eV": {"r²SCAN": 1.086, "PBEsol": 1.028, "RPBE": 1.013}, "of_which_the_corrections_eV": {"for_images": -0.002, "to_the_densest_mesh": -0.004}, "r²SCAN": {"their_sites'_distance_Å": 2.71, "shared_neighbours": 0, "change_in_relaxation_volume_Å³": -0.4, "host's_largest_move_Å": 0.1, "F": {"neighbours_Å": "1 Ru at 2.19, 1 Ru at 2.23, 1 Ru at 2.24", "off_its_site_Å": 0.79, "Bader_charge": -0.7}, "S": {"neighbours_Å": "1 Ru at 2.26, 1 Ru at 2.39, 1 Ru at 2.49, 2 Ru at 2.57", "off_its_site_Å": 0.52, "Bader_charge": -0.52}}}, {"distance_Å": 3.62, "binding_energy_eV": {"r²SCAN": 0.261, "PBEsol": 0.199, "RPBE": 0.232}, "of_which_the_corrections_eV": {"for_images": 0.002, "to_the_densest_mesh": 0.0}, "r²SCAN": {"their_sites'_distance_Å": 3.79, "shared_neighbours": 0, "change_in_relaxation_volume_Å³": 0.5, "host's_largest_move_Å": 0.08, "F": {"neighbours_Å": "2 Ru at 2.16, 1 Ru at 2.18", "off_its_site_Å": 0.69, "Bader_charge": -0.68}, "S": {"neighbours_Å": "2 Ru at 2.34, 2 Ru at 2.35", "off_its_site_Å": 0.61, "Bader_charge": -0.55}}}, {"distance_Å": 4.09, "binding_energy_eV": {"r²SCAN": 0.086, "PBEsol": 0.038, "RPBE": 0.066}, "of_which_the_corrections_eV": {"for_images": 0.0, "to_the_densest_mesh": 0.005}, "r²SCAN": {"their_sites'_distance_Å": 4.27, "shared_neighbours": 0, "change_in_relaxation_volume_Å³": 0.5, "host's_largest_move_Å": 0.06, "F": {"neighbours_Å": "3 Ru at 2.12", "off_its_site_Å": 0.7, "Bader_charge": -0.67}, "S": {"neighbours_Å": "3 Ru at 2.30", "off_its_site_Å": 0.52, "Bader_charge": -0.51}}}], "greatest_binding_energy_of_these_eV": {"r²SCAN": 1.414, "PBEsol": 1.353, "RPBE": 1.332}, "the_methods'_agreement": {"r²SCAN's_lowest_form_within_0.15_Å_of_the_closest": "attracts in r²SCAN, PBEsol and RPBE", "each_method's_lowest_form": "attracts in r²SCAN, PBEsol and RPBE", "methods_that_prefer_another_form_than_r²SCAN's_by_over_0.02_eV": "none"}, "pairing_constant": {"about": "The number of pairs over the product of the lone guests' numbers, all three counted per host atom, in a dilute solution at equilibrium. It's summed over the listed forms that bind, each by its number of orientations, and has no vibrational or magnetic entropy, so it's good only to an order of magnitude at best. It's less sure where a lone guest rattles on its site, as F does in Cu, whose 24 orientations could as well count as one. The guests may not move fast enough to reach it.", "log10_at_100_°C": {"r²SCAN": 19.1, "PBEsol": 18.3, "RPBE": 18.0}, "log10_at_400_°C": {"r²SCAN": 10.6, "PBEsol": 10.2, "RPBE": 10.0}}, "atoms_near_r²SCAN's_lowest_pair_Å": "F 0.00 0.00 0.00; S 1.82 -1.05 -1.50; Ru -0.02 1.64 -1.30; Ru -1.43 -0.80 -1.30; Ru 2.73 -3.18 -1.31; Ru 4.12 -0.78 -1.31; Ru 1.34 -2.36 -3.44; Ru 2.71 0.02 -3.44; Ru 1.34 -2.34 0.83; Ru 2.69 0.01 0.83; Ru 2.71 1.63 -1.29; Ru -0.06 -3.16 -1.29; Ru 1.36 2.40 0.84; Ru -1.40 -2.38 0.84; Ru -0.02 0.01 -3.46; Ru -1.39 2.39 0.85; Ru -2.76 0.01 0.85; Ru 4.06 -2.35 -3.46; Ru 1.32 -0.76 2.96; Ru -0.01 1.55 2.96; Ru -1.35 -0.76 2.96; Ru -2.72 1.57 -1.29", "doubts": ["Each guest replaces an atom of its own. The two weren't tried in place of a single atom, which may be lower.", "Some of these results are doubtful; see the notes after them."], "notes_on_the_results": {"doubts": ["Alone, F is in effect an interstitial bound to a vacancy, so part of a binding may be to the vacancy.", "r²SCAN's binding energy is still +0.09 eV in the farthest form, so further shells, and the guests' periodic images, may matter too."]}, "run_times": ["a reference's energy against its size, by r²SCAN in VASP (2 atoms): 155 s on 32 vCPUs (AMD EPYC).", "a reference's energy against its size, by PBEsol in VASP (2 atoms): 89 s on 32 vCPUs (AMD EPYC).", "a reference's energy against its size, by RPBE in VASP (2 atoms): 108 s on 32 vCPUs (AMD EPYC).", "a relaxation by r²SCAN at the quick settings, in VASP, 18 runs (96 to 97 atoms): 1,445 to 33,849 s each on 32 vCPUs (AMD EPYC, Intel Xeon).", "the strained host, for its stiffness, by r²SCAN in VASP, 6 runs (2 atoms): 556 to 1,048 s each on 32 vCPUs (AMD EPYC).", "tests of the perfect cell for a distortion and a moment, by r²SCAN in VASP (96 atoms): 9,716 s on 32 vCPUs (AMD EPYC).", "a single point by r²SCAN at the final settings, and on a denser mesh with its density held, in VASP, 10 runs (96 to 97 atoms): 3,997 to 23,104 s each on 32 vCPUs (AMD EPYC, Intel Xeon).", "a search with the learned potential PET-MAD, 9 runs: 36 to 231 s each on 8 vCPUs (AMD EPYC, Intel Xeon).", "a single point by PBEsol at the final settings, in VASP, 8 runs (96 atoms): 826 to 5,416 s each on 32 vCPUs (AMD EPYC, Intel Xeon).", "a single point by RPBE at the final settings, in VASP, 8 runs (96 atoms): 623 to 5,075 s each on 32 vCPUs (AMD EPYC, Intel Xeon)."]}